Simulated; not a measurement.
{"formula": "Sr2NiO3F", "space_group": "I4mm", "property": "a calculation that gave no result", "of": {"calculation": "magnetocrystalline anisotropy", "settings": {"functional": "r2SCAN", "self-consistent": false}}, "method": {"name": "magnetocrystalline anisotropy, for the crystal as relaxed in r²SCAN+U (U = 2.4 eV on Ni)", "program": "dft"}, "notes": ["The remaining notes are on the crystal's structure and ground state.", "r²SCAN+U can choose the wrong magnetic order, or give one to a crystal that really has none."], "caution": "The crystal's structure or ground state is in some doubt; see the notes after the results.", "structure": {"cell": {"a": 3.774, "c": 13.013}, "sites": [["Sr", "2a", 0, 0, 0], ["Sr", "2a", 0, 0, 0.2741], ["Ni", "2a", 0, 0, 0.6194], ["O", "2a", 0, 0, 0.4674], ["O", "4b", 0, 0.5, 0.1408], ["F", "2a", 0, 0, 0.8106]], "relaxed_in": "r²SCAN+U (U = 2.4 eV on Ni)", "starting_structure": "a calculated one from the Materials Project"}, "ground_state": {"method": "r²SCAN+U", "program": "dft", "energy_above_hull_meV_per_atom": 36, "magnetic_order": "ferromagnetic", "kind_of_order_is_decided_in_this_method": false}, "notes_on_the_results": {"notes": ["The anisotropy is not settled, since the spins' response to spin–orbit coupling could not be solved.", "The remaining notes are on the crystal's structure and ground state.", "The magnetic order is undecided, since the lowest states are too close to rank with confidence.", "The Ni ions lie on a symmetry axis and, by a rough count from the net moment, may have their d level partly filled. Uniform strains that split it led to no clearly lower state, but no run started from a Jahn–Teller distortion that alternates from ion to ion. So r²SCAN+U could have missed a gap that needs such a distortion, or an order of the orbitals or charges.", "The crystal comes out as a metal with its U, which suits insulators: a U favours moments, and an order of charges or orbitals that would open a gap can be missed."]}, "run_times": {"this_calculation": ["r²SCAN single point with force-theorem magnetic anisotropy, stopped by an error (7 atoms, 512 k-points, spin-polarised): 31 s on 16 vCPUs (AMD EPYC)."]}}